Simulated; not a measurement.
{"film": "amorphous In–Zn oxide (In:Zn = 1:1)", "defect": "one added H", "method": "Plane-wave PAW DFT in VASP 6.6.1, with the potentials In_d, Ga_d_GW, Zn, O and H, at 450 eV, in a periodic amorphous cell of about 72 metal atoms, made self-consistent at the one k-point (¼, ¼, ¼). Each run begins with a rough one in PBEsol, which in a charged cell gives a BRMIX warning, as it starts from neutral atoms. Every run is a single point at a structure that r²SCAN relaxed in our DFT code, in a cell that a learned potential had quenched. A defect's structure is a minimum from a search about one site. It needn't be the lowest there, nor its charge the stable one. The cell has one defect for about 100 O, and a uniform background cancels any charge. Its O are matched to the perfect film's by the least movement, which also names any vacant site, and a distance from the defect is from the nearest of that site and its H. r²SCAN and LAK are meta-GGAs, and HSE06 is a screened hybrid. A quadrupole coupling, as NMR sees it, is C_Q = eQV_zz/h, where V_zz is the largest principal value in size of the electric field gradient at the nucleus, with the atoms at rest and no spin. η is that tensor's asymmetry, from 0 to 1, and near 1 the sign of C_Q means little. Q is 2.85783 for ²H, −25.58 for ¹⁷O, 772 for ¹¹⁵In, 107 for ⁷¹Ga and 122 for ⁶⁷Zn, in mb (Pyykkö, Mol. Phys. 116, 1328, 2018), the last good to 8%. The cores are frozen, so their polarisation is left out. The atoms described are any H, any hydroxyl's O, the nearest metal to any H on metal and, where electrons are trapped, the nearby metal or pair of metals whose spheres gain most s electrons in r²SCAN. Beside an H, those must also match the metals that hold the electrons in our DFT code. If that leaves no O or no metal, the most changed one is added, which is that within 4 Å whose 1s level the defect moves most, up or down. In, Ga and Zn count as bonded to O within 2.65, 2.35 and 2.5 Å, and to H within 2.45, 2.2 and 2.25, and H to O within 1.3.", "film's_making": "The film is modelled by 7 cubic, periodic and stoichiometric cells of 162 atoms, with no surface and no hydrogen of their own. A learned potential cooled each from a melt, at 10 K/ps from 1,900 to 700 K, at no pressure. 5 more of this film's cells were dropped for beginning to crystallise. r²SCAN relaxed the cells to zero pressure, though a cube keeps a shear stress of about 1 GPa, and aged them: it put a vacancy (neutral, and +2) or a proton at each O, or a hydride beside each metal atom, relaxed, undid that and relaxed again, and kept any form that was over 0.04 eV lower with no O–O or metal–metal bond. A wider search can still find lower ones. A sputtered or ALD film isn't made so, and its structure may differ.", "known_errors": "Against PySCF's r²SCAN with all electrons in 11 small molecules, the gradients at In, Ga and Zn were on average 10 to 12% too small with the usual potentials, and 2 to 4% with semicore ones, which free the next s and p shells. With either they were about 4% too small at O, and 3% too large at H. In four cells of amorphous InGaZnO₄, semicore potentials raised In's by 10%, Ga's by 9% and Zn's by 4%. No value here is corrected for that. In five defects' cells with the usual potentials, a cutoff of 600 eV or four k-points moved an element's in r²SCAN by under 1% on average. No larger cell was tried, and no second code has repeated a film.", "lab_check": "Against seven measured couplings of Zn, Ga and O in crystalline oxides and hydroxides, r²SCAN's median miss was 20%, which misses our bar of 15%, LAK's 20% and HSE06's 18%. r²SCAN's were 20 to 26% too small at three Ga, 43% at the one Zn, and up to 17% too large at three O. With semicore potentials, which we tried afterwards, its median miss was 18%. We found none at In or H, or in a film.", "series": "Quadrupole couplings: added H atoms in amorphous In–Zn oxide (In:Zn = 1:1)", "cell": {"name": "cell 4, site 109", "atoms_with_no_defect": "In36 Zn36 O90", "side_Å": 12.76, "film's_density_g/cm³": 6.32}, "charge": "−1", "hydrogen_is": "H on metal", "atoms_within_4_Å_of_the_defect_or_described_below,_by_their_numbers_in_this_cell,_xyz_in_Å": "H 162: 0.00 0.00 0.00; Zn 62: -0.92 0.20 1.35; In 2: 1.27 -1.46 0.08; Zn 69: -1.87 -1.15 -1.01; O 157: 2.39 0.40 0.17; O 103: -0.41 2.20 1.16; O 105: -1.90 0.75 -1.51; O 127: -0.27 -2.35 -1.05; Zn 56: 1.51 1.88 1.13; O 87: -2.38 -1.07 0.85; In 18: -0.75 2.44 -1.03; O 130: 0.46 -1.78 2.18; In 20: 2.26 0.72 -2.16; O 109: 2.12 -1.41 -1.96; O 122: 0.16 0.21 -3.23; O 93: 1.24 2.50 -1.89; O 78: -1.39 0.21 3.26; O 154: 2.14 1.03 2.85; Zn 66: 1.93 -0.90 3.11; In 3: 0.34 -1.93 -3.29; Zn 61: -1.16 -1.73 3.40", "about_this_form": ["This form came from a search for H on metal, which usually isn't the lowest at this charge: in r²SCAN a hydroxyl beside a metal–metal bond is often lower."], "nuclei": [{"nucleus": "²H of atom 162", "is": "an H on metal", "neighbours_(and_how_many_O_each_metal_has)": "Zn at 1.65 Å (3 O), In at 1.94 Å (5 O); nearest O at 2.43 and 2.53 Å", "C_Q_MHz": {"r²SCAN": 0.048, "LAK": 0.049, "HSE06": 0.05}, "η": {"r²SCAN": 0.54, "LAK": 0.54, "HSE06": 0.54}}, {"nucleus": "¹⁷O of atom 157", "is": "the most changed O within 4 Å", "neighbours_(and_how_many_O_each_metal_has)": "Zn at 1.96 Å (4 O), Zn at 1.98 Å (4 O), In at 2.17 Å (5 O), In at 2.35 Å (6 O)", "from_the_defect_Å": 2.43, "in_the_perfect_film": "Zn at 2.00 Å (4 O), Zn at 2.04 Å (4 O), In at 2.11 Å (5 O), In at 2.29 Å (5 O)", "moved_from_there_Å": 0.24, "in_the_perfect_film_in_r²SCAN": {"C_Q_MHz": -2.56, "η": 0.74}, "C_Q_MHz": {"r²SCAN": 2.96, "LAK": 2.84, "HSE06": 3.04}, "η": {"r²SCAN": 0.65, "LAK": 0.63, "HSE06": 0.66}}, {"nucleus": "⁶⁷Zn of atom 62", "is": "the nearest metal to an H on metal", "neighbours": "O at 1.97, 2.00 and 2.07 Å; H at 1.65 Å; nearest metal Zn at 2.67 Å", "from_the_defect_Å": 1.65, "in_the_perfect_film": "O at 1.97, 2.00, 2.05, 2.17 and 2.26 Å; nearest metal Zn at 2.47 Å", "moved_from_there_Å": 0.89, "in_the_perfect_film_in_r²SCAN": {"C_Q_MHz": 28.3, "η": 0.45}, "C_Q_MHz": {"r²SCAN": 34.5, "LAK": 35.4, "HSE06": 35.3}, "η": {"r²SCAN": 0.36, "LAK": 0.38, "HSE06": 0.38}}], "other_atoms_within_4_Å": {"columns": "the atom (and its neighbours), its distance from the defect in Å, C_Q in MHz in the perfect film in r²SCAN, the same here in r²SCAN, LAK and HSE06, and η here in r²SCAN", "rows": ["In 2 (5 O and 1 H, was 5 O) 1.94 180 95 96 101 0.84", "Zn 69 (4 O) 2.42 23.9 26.8 27.1 27.2 0.64", "O 103 (InZn3) 2.53 1.99 -1.83 -1.75 -1.97 0.34", "O 105 (In3Zn, was In2Zn2) 2.53 3.08 -2.98 -2.86 -3.10 0.79", "O 127 (In3Zn) 2.59 2.88 2.27 2.13 2.38 0.49", "Zn 56 (4 O) 2.66 -14.4 -15.6 -15.9 -16.2 0.92", "O 87 (InZn2, was InZn3) 2.75 4.19 -3.90 -3.64 -4.09 0.82", "In 18 (6 O) 2.76 -239 -207 -205 -218 0.58", "O 130 (InZn3) 2.85 2.98 2.57 2.47 2.64 0.63", "In 20 (6 O, was 5 O) 3.20 -188 -185 -186 -194 0.45", "O 109 (In4) 3.22 -3.15 -3.15 -3.06 -3.28 0.30", "O 122 (In4, was In3) 3.24 3.05 3.65 3.50 3.80 0.48", "O 93 (In4) 3.37 2.97 2.95 2.76 3.13 0.01", "O 78 (InZn3) 3.56 3.62 3.32 3.08 3.48 0.61", "O 154 (InZn3, was InZn2) 3.71 3.93 3.15 2.83 3.39 0.38", "Zn 66 (4 O) 3.77 25.4 26.6 27.2 26.8 0.20", "In 3 (6 O) 3.83 -258 -240 -239 -251 0.64", "Zn 61 (4 O, was 5 O) 3.99 15.6 18.2 18.5 18.2 0.95"]}, "run_times": ["r²SCAN ground state, with core levels and field gradients, in VASP, 2 runs (162 to 163 atoms): 439 to 990 s each on 16 vCPUs (Intel Xeon).", "LAK ground state, with core levels and field gradients, in VASP (163 atoms): 879 s on 16 vCPUs (Intel Xeon).", "HSE06 ground state, with core levels and field gradients, in VASP (163 atoms): 2,647 s on 16 vCPUs (AMD EPYC)."]}